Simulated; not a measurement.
{"formula": "Cu5SeS2", "space_group": "I4/mmm", "property": "Bader charges", "method": {"name": "r²SCAN+rVV10, with Bader's analysis of the density", "program": "our DFT code", "known_error": "In our tests on over 100 crystals, our DFT code's and VASP's mean charges of an element differed by 0.01 e in the median, and by about 0.3 e at most, in perchlorates, where our DFT code's match a calculation with all the electrons."}, "notes": ["Sites are numbered by element in the order of the structure's list, and are given only where an element's atoms differ by 0.05 e or more.", "A Bader charge is not an oxidation state: in a salt it's usually smaller, and in an alloy it also counts how the atoms share the space.", "Our own script averages the atoms' charges, and gives any maximum of the density on a bond between two like atoms of a non-metal or metalloid to those atoms.", "Electrons between the atoms, as in an electride, count as an atom's unless the density has a maximum there."], "structure": {"cell": {"a": 3.752, "c": 17.581}, "sites": [["Cu", "2a", 0, 0, 0], ["Cu", "8g", 0, 0.5, 0.1125], ["Se", "2b", 0, 0, 0.5], ["S", "4e", 0, 0, 0.1824]], "relaxed_in": "r²SCAN+rVV10", "starting_structure": "a calculated one from the Alexandria database"}, "values": {"mean_charges_e": {"Cu": 0.39, "Se": -0.68, "S": -0.63}, "charges_of_unlike_sites_e": {"Cu1": 0.32, "Cu2": 0.4}, "mean_basin_volumes_Å3": {"Cu": 12.0, "Se": 19.1, "S": 22.4}}, "ground_state": {"method": "r²SCAN+rVV10", "program": "our DFT code", "energy_above_hull_meV_per_atom": 139, "magnetic_order": "none"}, "run_times": {"this_property": ["Our DFT code, r²SCAN+rVV10 single point with Bader charges (8 atoms, 800 k-points): 43 s on 4 vCPUs (Intel Xeon)."]}}